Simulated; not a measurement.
{"formula": "CsScPuBr6", "space_group": "C2", "property": "band gap", "method": {"name": "HSE06, without phonons or spin–orbit coupling", "program": "dft", "known_error": "We have no test on such magnets, and in our tests on four magnetic dioxides of actinides HSE06 missed the measured gap by 0.3 eV on average."}, "notes": ["The least direct gap is taken within one spin.", "HSE06's band edges were sought on its k-mesh, at points where the ground state's bands lie at or near their edges, and where its own levels pointed to a narrower gap. So a place that symmetry doesn't fix is usually taken from those bands, and is only rough.", "Spin–orbit coupling, which is left out, splits a partly filled f shell, and may change this gap markedly.", "Coordinates of k are in the reciprocal axes of the conventional cell.", "The remaining notes are on the crystal's structure and ground state.", "A partly filled 5f shell has several states in r²SCAN, and a calculation can end in one that is up to 0.1 eV per atom above the lowest, with another gap and another ranking of the magnetic orders. An order of the 5f electrons can distort a crystal far more here than it really does: in our tests it strained a cubic one by 3.5%.", "r²SCAN puts the filled 5f levels of plutonium too high and the empty ones too low, so the real gap may be much wider than r²SCAN's, as it was by 1.5 to 2 eV in our tests of three dioxides.", "r²SCAN+rVV10 can choose the wrong magnetic order, or give one to a crystal that really has none."], "caution": "The crystal's structure or ground state is in some doubt; see the notes after the results.", "structure": {"cell": {"a": 7.117, "b": 12.577, "c": 16.199, "beta": 90.11}, "sites": [["Cs", "2a", 0, 0, 0], ["Cs", "2b", 0, 0.014, 0.5], ["Sc", "4c", 0.0098, 0.3375, 0.7504], ["Pu", "4c", 0.0133, 0.6754, 0.25], ["Br", "4c", 0.1368, 0.4949, 0.848], ["Br", "4c", 0.144, 0.4935, 0.3468], ["Br", "4c", 0.1568, 0.1961, 0.8553], ["Br", "4c", 0.1627, 0.1949, 0.3471], ["Br", "4c", 0.1932, 0.8344, 0.8455], ["Br", "4c", 0.1986, 0.8344, 0.353]], "relaxed_in": "r²SCAN+rVV10", "starting_structure": "a calculated one from the Alexandria database"}, "values": {"band_gap_eV": 0.85, "gap_type": "indirect", "valence_top_at": "Γ", "conduction_bottom_at": "near k = (0.32, 1, 0.13)", "least_direct_gap_eV": 0.9, "least_direct_gap_at": "zone-boundary point k = (0.5, 0.5, 0)", "band_gap_with_spin_orbit_eV": null}, "ground_state": {"method": "r²SCAN+rVV10", "program": "dft", "energy_above_hull_meV_per_atom": 55, "band_gap_eV": 0.41, "band_gap_with_spin_orbit_eV": 0.36, "magnetic_order": "ferromagnetic", "kind_of_order_is_decided_in_this_method": false}, "notes_on_the_results": {"notes": ["Both edges belong to the majority spin.", "HSE06 with spin–orbit coupling isn't set up here for magnets. The change that the coupling makes in r²SCAN+rVV10 would leave a gap of 0.80 eV, but what it does to this partly filled shell there needn't hold in HSE06.", "The remaining notes are on the crystal's structure and ground state.", "The crystal's relaxation began in space group P312 with 9 atoms in the primitive cell, and didn't keep that symmetry.", "The ground state's moments on plutonium are the spins alone, without the orbital moments that spin–orbit coupling brings. The real moments on plutonium, and their order, may be quite different, or they may vanish.", "The magnetic order is undecided, since an order that lay near or below parallel spins in rougher runs has no final run on this structure."]}, "run_times": {"this_property": ["HSE06 single point with band energies, 2 runs (18 atoms, 12 k-points, bands at 6 k-points, spin-polarised): 16 to 26 min each on 32 vCPUs.", "PBEsol+U single point, 2 runs (18 atoms, 4 k-points, spin-polarised): 14 to 22 s each on 4 vCPUs (AMD EPYC).", "PBEsol+U search for the lowest filling of the orbitals (18 atoms, 4 k-points, spin-polarised, light settings): 22 s on 4 vCPUs (AMD EPYC).", "Together these used 23 vCPU-hours."]}}